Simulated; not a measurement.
{"formula": "Sc6MgIr5", "space_group": "Immm", "property": "electric field gradients and quadrupole couplings", "method": {"name": "r²SCAN", "program": "dft", "known_error": "These runs use's own PAW data, which differ from the ground state's."}, "notes": ["The gradients are for atoms at rest. Vzz is the tensor's principal value of largest size. A coupling is the size of eQVzz/h, for the isotope's tabulated quadrupole moment Q (Stone, IAEA, INDC(NDS)-0833, 2021). A site's number counts its element's sites in the structure's order.", "Spin–orbit coupling is left out, which can move the gradients at and beside Ir. In our tests it moved some heavy elements' by next to nothing, and Bi's in Bi₂Se₃ by over half."], "caution": "Some of these results are doubtful; see the notes after them.", "values": {"sites": {"Sc1": {"Vzz_1e21_V_per_m2": -2.09, "asymmetry": 0.69, "isotope": "45Sc", "quadrupole_coupling_size_MHz": 11.1, "highest_NQR_line_MHz": 2.26}, "Sc2": {"Vzz_1e21_V_per_m2": 1.99, "asymmetry": 0.06, "isotope": "45Sc", "quadrupole_coupling_size_MHz": 10.6, "highest_NQR_line_MHz": 2.27}, "Mg": {"Vzz_1e21_V_per_m2": -0.64, "asymmetry": 0.39, "isotope": "25Mg", "quadrupole_coupling_size_MHz": 3.09, "highest_NQR_line_MHz": 0.902}, "Ir1": {"Vzz_1e21_V_per_m2": -15.5, "asymmetry": 0.28, "Vzz_axis": "along b", "isotope": "191Ir", "quadrupole_coupling_size_MHz": 306, "highest_NQR_line_MHz": 155}, "Ir2": {"Vzz_1e21_V_per_m2": 5.21, "asymmetry": 0.23, "Vzz_axis": "along b", "isotope": "191Ir", "quadrupole_coupling_size_MHz": 103, "highest_NQR_line_MHz": 51.9}, "Ir3": {"Vzz_1e21_V_per_m2": 1.1, "asymmetry": 0.09, "Vzz_axis": "along b", "isotope": "191Ir", "quadrupole_coupling_size_MHz": 21.7, "highest_NQR_line_MHz": 10.9}}}, "structure": {"cell": {"a": 4.6, "b": 6.447, "c": 13.86}, "sites": [["Sc", "4g", 0, 0.261, 0], ["Sc", "8l", 0, 0.2447, 0.3288], ["Mg", "2b", 0, 0.5, 0.5], ["Ir", "2c", 0.5, 0.5, 0], ["Ir", "4i", 0, 0, 0.1624], ["Ir", "4j", 0.5, 0, 0.333]], "relaxed_in": "r²SCAN", "starting_structure": "a calculated one from the Alexandria database"}, "ground_state": {"method": "r²SCAN", "program": "dft", "energy_above_hull_meV_per_atom": 15, "magnetic_order": "none"}, "notes_on_the_results": {"notes": ["By Löwdin's projections in the DFT code, Ir1's d orbitals hold 8.13 electrons, and dxy + dx²−y² − (dxz + dyz)/2 − dz² is −0.04, with z along the axis of Vzz; Ir2's d orbitals hold 8.14 electrons, and dxy + dx²−y² − (dxz + dyz)/2 − dz² is +0.05, with z along the axis of Vzz; Ir3's d orbitals hold 8.14 electrons, and dxy + dx²−y² − (dxz + dyz)/2 − dz² is +0.03, with z along the axis of Vzz. These counts move charge from anions to cations, so they compare only between sites with like neighbours, and to about 0.03 electron. A positive imbalance makes Vzz more positive, but uneven p orbitals, which aren't counted, often outweigh it.", "The gradient at Ir1, Ir2 and Ir3 is less sure than the known error says.", "At Sc1, Sc2 and Mg, a coarser mesh of k-points may change the gradient by up to a quarter, or by 0.04 × 10²¹ V/m² where it is small."]}, "run_times": {"this_property": ["r²SCAN single point with electric field gradients (12 atoms, 960 k-points): 2.5 min on 4 vCPUs (Intel Xeon).", "r²SCAN single point with electric field gradients on a coarser k-mesh as a check (12 atoms, 480 k-points): 75 s on 4 vCPUs (Intel Xeon).", "r²SCAN single point (12 atoms, 480 k-points): 12 s on 16 vCPUs (AMD EPYC).", "Together these used 18 vCPU-minutes."]}}